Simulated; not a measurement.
{"formula": "SrSn2Cl6·5H2O", "space_group": "C2/c", "property": "doping limits", "method": {"name": "r²SCAN+rVV10 supercells of the charged native defects, at one k-point, corrected for their size, and set against HSE06's band edges", "program": "VASP 6.6.1, with our DFT code for the band edges and the permittivity, and pydefect 0.10.1 for the correction", "known_error": "Where two crystals' limits differed by 0.75 eV or more, the one with the lower value had reached the higher measured carrier density in 26 of 26 p-type pairs, mostly against three oxides, and 36 of 47 n-type ones, and in wide gaps the limits can be too hopeful by 0.7 eV or more."}, "notes": ["A limit is the Fermi level at which the first of these native defects costs nothing, and says nothing of whether a dopant dissolves or is shallow. The growth may be as rich in Cl as the element is at 0 K, and isn't limited by the hot gas.", "The remaining notes are on the crystal's structure and ground state.", "The gap in r²SCAN+rVV10 is typically 20 to 30% too narrow, by our tests."], "structure": {"cell": {"a": 14.737, "b": 11.898, "c": 8.95, "beta": 115.77}, "sites": [["Sr", "4e", 0, 0.0076, 0.25], ["Sn", "8f", 0.1331, 0.3954, 0.9806], ["O", "4e", 0, 0.218, 0.25], ["O", "8f", 0.0757, 0.0911, 0.5627], ["O", "8f", 0.1822, 0.0737, 0.3152], ["H", "8f", 0.0573, 0.2673, 0.2741], ["H", "8f", 0.0567, 0.1702, 0.5439], ["H", "8f", 0.1489, 0.0936, 0.6241], ["H", "8f", 0.1861, 0.117, 0.2259], ["H", "8f", 0.2226, 0.1152, 0.4157], ["Cl", "8f", 0.0576, 0.3668, 0.5935], ["Cl", "8f", 0.1416, 0.1739, 0.9634], ["Cl", "8f", 0.1909, 0.3592, 0.3004]], "relaxed_in": "r²SCAN+rVV10", "starting_structure": "a calculated one from the Materials Project"}, "values": {"host_band_gap_eV": 4.82, "p_type_limit_above_valence_band_eV": null, "n_type_limit_below_conduction_band_eV": null, "growth_for_these_limits": "the one that needs the least gas", "are_only_lower_bounds": true}, "ground_state": {"method": "r²SCAN+rVV10", "program": "our DFT code", "energy_above_hull_meV_per_atom": 2, "magnetic_order": "none"}, "notes_on_the_results": {"notes": ["The limits are from vacancies of Sr, Sn, O, H and Cl; interstitial Sr, Sn, O, H and Cl; the antisites O on Sr, O on H, O on Sn, Cl on O, Cl on Sr, Cl on H, Cl on Sn, Sr on O, Sr on Cl, H on O, Sn on O, Sn on Cl, Sn on Sr, O on Cl, H on Sr and H on Sn. Of the sites of H, only three were calculated. Net charges are in brackets, with any spin. With its electrons paired, each is taken at its usual charges, or, if it has none, at growing charges of both signs, up to one that is too great for it, and beyond 4 only as far as its ions' full charges lead. Unpaired electrons are tried where one of those states has a level for them. A listed state needn't be the defect's stable one anywhere in the gap, and at a high charge may include carriers that the host traps beside it. The supercell has 96 atoms, and its images lie 10.6 Å apart. There, at one mean-value k-point, away from Γ, VASP relaxed 208 defect structures with PBEsol, and then, with r²SCAN+rVV10, each defect's best at each charge that it held. A relaxation stops, often at its first step in the second functional, once it is predicted to gain under 4 meV more in the first or 8 meV in the second, and that gain is counted. One that runs out of steps may have up to 50 meV left. The size correction (after Kumagai and Oba) uses a static permittivity of 9.8 to 15.2 by axis.", "Aligned by the mean electrostatic potential, HSE06's valence-band top lies 0.34 eV below r²SCAN+rVV10's, and its conduction-band bottom 0.26 eV above r²SCAN+rVV10's, whose gap is 4.22 eV with the supercell's settings. These values leave out spin–orbit coupling, which narrows the ground state's gap by 0.09 eV. HSE06 can make a gap this wide too narrow, and both limits too hopeful. In our tests the limits were up to 0.7 eV too hopeful in main-group oxides and nitrides, and the gaps fell shortest in salts, while those of titanates and a tantalate were about right. The chemical potentials are bounded by the crystal's competing phases, calculated in our DFT code with r²SCAN+rVV10 at 0 K, and by H₂ and O₂ at 1000 K and 1 bar, with free energies from CODATA and the NIST-JANAF tables. Any lower form of its own formula is ignored. These energies put the crystal 2 meV per atom above its competing phases of other formulas, which is within the functional's error, so it is taken as level with them, which narrows the chemical potentials' range or fixes them.", "p-type limit: not settled, since the atoms didn't settle around one form of interstitial Sr (2+) and one form of interstitial H (+) and the whole cell rearranged around one form of interstitial Sn (4+), one form of Sr on Cl (3+) and one form of Sn on Cl (3+), which might pin first. The structures that did settle put it at 1.16 eV or more, counted from the valence-band top into the gap. With the Fermi level at that value, the Cl vacancy (+) costs nothing. This is with chemical potentials, counted from the elements at 0 K, of −6.07 eV for Sr, −0.83 eV for Sn, −2.52 eV for O, −0.38 eV for H and −1.41 eV for Cl, in equilibrium with solid SnCl₂ from the Materials Project, solid SnCl₂·2H₂O from the Materials Project, solid SrCl₂·2H₂O from the Materials Project, solid SnO₂ from the Materials Project and solid SnCl₄·5H₂O from the Materials Project. By these energies the crystal can't form from H₂ and O₂ at 1000 K and 1 bar (−0.71 eV for H and −1.10 eV for O), so the growth that needs the least of those gases is taken, whether or not it is the best. For p-type doping it is usually the worst.", "In that growth, with the Fermi level at the valence-band top, the formation energies, in the order in which the donors would pin it, are −1.16 eV for the Cl vacancy (+), −2.26 eV for interstitial Sn (2+), −3.10 eV for Sn on Cl (3+), −1.70 eV for Sn on Sr (2+), −2.47 eV for interstitial Sn (3+, spin 1/2), −2.86 eV for interstitial Sn (4+), −0.71 eV for interstitial H (+), −2.08 eV for Sr on Cl (3+), −1.35 eV for the O vacancy (2+), −2.54 eV for Sr on Cl (4+, spin 1/2), −1.12 eV for interstitial Sr (2+), −0.98 eV for Sn on Cl (2+, spin 1/2), −0.01 eV for Cl on O (+), 0.34 eV for H on O (+), 0.75 eV for Sr on Cl (2+, spin 1/2), 0.48 eV for interstitial Sn (+, spin 1/2), 1.08 eV for Sn on Cl (+), 1.28 eV for interstitial Cl (+), 2.98 eV for Cl on Sn (+) and 3.71 eV for O on H (+). For O on Sr (2+), a lower form of O on H (+), O on H (3+), O on Sn (2+), O on Sn (4+), Cl on Sr (+), Cl on Sr (3+), Cl on H (2+), Cl on H (4+), Cl on Sn (3+), Sr on O (2+), Sr on O (4+), Sr on Cl (+), a lower form of H on O (+), Sn on O (2+) and Sn on O (4+) there is only a rough estimate from PBEsol, by which each would pin the Fermi level later. Around the Cl vacancy (+), its nearest H (at first 2.38 Å away) moves about 0.2 Å outwards, and its nearest Sn (at first 2.61 Å away) moves about 0.5 Å outwards.", "n-type limit: not settled, since the atoms didn't settle around the Sr vacancy (2−), one form of the H vacancy (−), Cl on Sr (3−), Cl on Sn (3−) and H on Sr (−), which might pin first. The structures that did settle put it at 2.35 eV or more, counted from the conduction-band bottom into the gap. With the Fermi level at that value, the Sn vacancy (2−) costs nothing. This is in the same growth.", "In that growth, with the Fermi level at the conduction-band bottom, the formation energies, in the order in which the acceptors would pin it, are −4.69 eV for the Sn vacancy (2−), −2.16 eV for the H vacancy (−), −4.03 eV for interstitial O (2−), −1.85 eV for interstitial Cl (−), −1.68 eV for H on Sn (−), −1.54 eV for O on Cl (−), −2.60 eV for Cl on Sn (2−, spin 1/2), −2.51 eV for interstitial Cl (2−, spin 1/2), −1.20 eV for the Sn vacancy (−, spin 1/2), −1.19 eV for interstitial H (−), −2.27 eV for interstitial H (2−, spin 1/2), −0.60 eV for interstitial O (−, spin 1/2), −0.86 eV for the Cl vacancy (2−, spin 1/2), −1.22 eV for Sn on Cl (3−), −1.56 eV for Sn on Cl (4−, spin 1/2), 0.16 eV for Sn on Cl (2−, spin 1/2), 0.25 eV for the Cl vacancy (−), 0.46 eV for Cl on Sn (−), 1.52 eV for O on H (−) and 1.89 eV for Sn on Cl (−). For O on Sr (2−), O on H (3−), O on Sn (2−), Cl on Sr (−), Cl on H (2−), Sr on O (2−), Sr on O (4−), Sr on Cl (−), Sr on Cl (3−) and Sn on O (2−) there is only a rough estimate from PBEsol, by which each would pin the Fermi level later. Around the Sn vacancy (2−), its 4 nearest Cl (at first 2.61 to 3.16 Å away) move by up to 0.4 Å outwards.", "The O vacancy (+) and Sn on Sr (+) are left out, since each doesn't hold that charge here, and takes electrons from the valence band or from distant atoms. O on Sr (4−), O on Sn (4−), Cl on H (4−) and Sn on O (4−) are left out, since each doesn't hold that charge here, and gives electrons to the conduction band or to distant atoms. O on Sr (4+) and O on H (2+) are left out, since each gave no energy, so a limit may in truth lie deeper in the gap. Whether a defect holds a charge was tested only in PBEsol or r²SCAN, so a state that is left out might be held with the Fermi level between r²SCAN's band edge and HSE06's. One of the runs for each of O on Sr (2+), O on H (+), O on Sr (4−), O on Sn (2−), O on Sn (4−) and Cl on H (4−) gave no usable energy, so a cheaper form may have been missed."]}, "run_times": {"this_property": ["Our DFT code, r²SCAN single point, 2 runs (48 atoms): 11 s (18 k-points) and 36 s (75 k-points) on 16 vCPUs.", "Our DFT code, r²SCAN single point with band energies, 3 runs (48 atoms, 18 k-points): from 26 s (bands at 45 k-points) to 37 s (bands at 75 k-points) on 16 vCPUs (AMD EPYC), summing to 93 s.", "Our DFT code, HSE06 single point with band energies (48 atoms, 12 k-points, bands at 4 k-points): 3.1 min on 32 vCPUs (AMD EPYC).", "Our DFT code, r²SCAN single point with band energies (48 atoms, 36 k-points, bands at 4 k-points): 13 s on 16 vCPUs (AMD EPYC).", "Our DFT code, r²SCAN DFPT Γ-point phonons, permittivity and Born charges with their ground state (48 atoms, 18 k-points, further k-points of its own for the field's response): 2.3 min on 16 vCPUs (AMD EPYC).", "pydefect, finite-size charge corrections, 255 runs: 2 to 4 s each on 4 vCPUs, summing to 9.2 min.", "Our DFT code, r²SCAN DFPT permittivity and Born charges with their ground state (48 atoms, 18 k-points, further k-points of its own for the field's response): 50 s on 16 vCPUs (AMD EPYC).", "Our DFT code, RPA@r²SCAN dielectric matrix at one q-point with its ground state (48 atoms, 1 k-point, 2,948 empty bands, 100 eV screening cutoff): 2.5 min on 16 vCPUs (AMD EPYC).", "Our DFT code, DD-RSH-CAM single point (48 atoms, 12 k-points): 2.0 min on 32 vCPUs (AMD EPYC).", "Our DFT code, DD-RSH-CAM's screened stand-in single point with band energies (48 atoms, 12 k-points, bands at 3 k-points): 4.0 min on 32 vCPUs (AMD EPYC).", "Its runs, timed or not, include those on the perfect crystal, and any on an element, but not those behind its hull of competing phases."]}}